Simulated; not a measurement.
{"formula": "Mg2Ge", "space_group": "P-62m", "property": "electric field gradients and quadrupole couplings", "method": {"name": "r²SCAN", "program": "dft", "known_error": "In our tests on 74 crystals, 83 quadrupole couplings of various elements lay typically 10% from the measured ones, and within 25% four times in five, though small ones can be far off."}, "notes": ["The gradients are for atoms at rest. Vzz is the tensor's principal value of largest size. A coupling is the size of eQVzz/h, for the isotope's tabulated quadrupole moment Q (Stone, IAEA, INDC(NDS)-0833, 2021). A site's number counts its element's sites in the structure's order."], "caution": "Some of these results are doubtful; see the notes after them.", "values": {"sites": {"Mg1": {"Vzz_1e21_V_per_m2": 0.23, "asymmetry": 0.43, "Vzz_axis": "at right angles to c (towards a neighbouring Ge)", "isotope": "25Mg", "quadrupole_coupling_size_MHz": 1.09, "highest_NQR_line_MHz": 0.317}, "Mg2": {"Vzz_1e21_V_per_m2": 0.69, "asymmetry": 0.13, "Vzz_axis": "along c", "isotope": "25Mg", "quadrupole_coupling_size_MHz": 3.3, "highest_NQR_line_MHz": 0.988}, "Ge1": {"Vzz_1e21_V_per_m2": -3.97, "asymmetry": 0.0, "isotope": "73Ge", "quadrupole_coupling_size_MHz": 18.8, "highest_NQR_line_MHz": 3.13}, "Ge2": {"Vzz_1e21_V_per_m2": 4.53, "asymmetry": 0.0, "isotope": "73Ge", "quadrupole_coupling_size_MHz": 21.5, "highest_NQR_line_MHz": 3.58}}}, "structure": {"cell": {"a": 7.073, "c": 4.128}, "sites": [["Mg", "3f", 0.4064, 0, 0], ["Mg", "3g", 0.7437, 0, 0.5], ["Ge", "1a", 0, 0, 0], ["Ge", "2d", "1/3", "2/3", 0.5]], "relaxed_in": "r²SCAN", "starting_structure": "a calculated one from the Alexandria database"}, "ground_state": {"method": "r²SCAN", "program": "dft", "energy_above_hull_meV_per_atom": 101, "magnetic_order": "none"}, "notes_on_the_results": {"notes": ["At Ge1 and Ge2, a coarser mesh of k-points may change the gradient by up to a quarter, or by 0.04 × 10²¹ V/m² where it is small.", "The remaining notes are on the crystal's structure and ground state.", "The crystal lies 101 meV per atom above another structure of this formula, a measured one (COD 9009014) in space group Fm-3m."]}, "run_times": {"this_property": ["r²SCAN single point with electric field gradients (9 atoms, 2,880 k-points): 17 s on 16 vCPUs (AMD EPYC).", "r²SCAN single point with electric field gradients (9 atoms, 1,296 k-points): 33 s on 4 vCPUs (AMD EPYC).", "Together these used 6.7 vCPU-minutes."]}}